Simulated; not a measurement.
{"formula": "Al2MoO6", "space_group": "P4_2/mnm", "property": "point defect", "of": {"defect": "F on O's site", "site": ["O", "4f", 0.305, 0.305, 0]}, "method": {"name": "HSE06 supercell at one k-point, with the atoms held where r²SCAN left them after a search in PBEsol, and corrected for its size", "program": "VASP 6.6.1, with our DFT code for the band gap and the permittivities, and pydefect 0.10.1 for the correction"}, "notes": ["Only the nearest neighbours are listed, so longer bonds may be left out.", "The remaining notes are on the crystal's structure and ground state.", "The gap in r²SCAN is typically 20 to 30% too narrow, by our tests."], "caution": "Some of these results are doubtful; see the notes after them.", "structure": {"cell": {"a": 4.487, "c": 8.572}, "sites": [["Al", "4e", 0, 0, 0.336], ["Mo", "2a", 0, 0, 0], ["O", "4f", 0.305, 0.305, 0], ["O", "8j", 0.3019, 0.3019, 0.3338]], "relaxed_in": "r²SCAN", "starting_structure": "a calculated one from the Alexandria database"}, "values": {"host_band_gap_eV": 2.21, "stable_charges": [1, 0], "further_charges_may_be_stable": true, "transition_levels": [{"charges": "+1/0", "above_valence_band_eV": 1.88, "below_conduction_band_eV": 0.33}]}, "ground_state": {"method": "r²SCAN", "program": "our DFT code", "energy_above_hull_meV_per_atom": 60, "magnetic_order": "none"}, "notes_on_the_results": {"notes": ["Charges from +1 to −1 were calculated, in a supercell of 90 atoms whose images lie 9.7 Å apart. There, at one mean-value k-point, away from Γ, VASP relaxed eleven defect structures with PBEsol, and then, with r²SCAN, the best at each charge that the defect held. A relaxation stops, often at its first step in the second functional, once it is predicted to gain under 4 meV more in the first or 8 meV in the second, and that gain is counted. One that runs out of steps may have up to 50 meV left. The size correction (after Kumagai and Oba) uses a static permittivity of 25. Of two sites it is on the one that is lowest at a charge of +1, by 0.03 eV in PBEsol. Its other charges were started only there, and on another site its levels may differ.", "VASP then ran HSE06 on two of the defect's structures and on the perfect cell, with the atoms held. Those are the states that were stable in r²SCAN or might become so, and the hybrid hasn't tested any other charge. The valence-band top is the perfect cell's highest level, moved by r²SCAN's step from its k-point to the true top, and the gap of 2.2 eV is HSE06's by our DFT code.", "As the Fermi level rises through the gap, the defect's charge goes from +1 to 0. (+1/0) lies 1.88 eV above the valence-band top and 0.33 eV below the conduction-band bottom. No negative state was found to be stable in the gap (but no starting structure put a second electron into the first one's distortion).", "Counting from the valence-band top, the study from r²SCAN's energies, in the same gap, has (+1/0) at 1.65 eV. That study's energy at a charge of 0 isn't plain r²SCAN's, whose self-interaction tends to spread a carrier. The trapped electron's energy is taken from its orbital, as calculated in the same structure without that carrier.", "At a charge of +1, it has 2 Al at 1.93 Å and 1 Mo at 2.23 Å, where O had 2 Al at 1.87 Å and 1 Mo at 1.94 Å. At a charge of 0, with one unpaired electron and 87% of the atoms' spin on one Mo, it has 2 Al at 1.92 Å and 1 Mo at 2.26 Å, where O had 2 Al at 1.87 Å and 1 Mo at 1.94 Å.", "With self-interaction taken out, the study in r²SCAN traps an electron 0.56 eV from the conduction-band bottom, at a charge of 0. Methods can differ by half an eV or more on such a carrier, even on one structure.", "At a charge of −1 the extra electrons spread widely from each of the search's usual starting structures that settled in PBEsol, whose conduction band lies too low. So four distorted starting structures were relaxed again at a k-point where that band lies 0.29 eV higher. None gave a settled structure with those electrons localised in the gap. A DX centre isn't ruled out."], "on_the_method": {"known_error": "Twenty donors' levels were 0.13 eV from measured ones on average, but the eight deeper than 0.1 eV were 0.3 off and the worst 1.2."}}, "run_times": {"this_property": ["Our DFT code, r²SCAN single point (18 atoms, 75 k-points): 9 s on 4 vCPUs (AMD EPYC).", "Our DFT code, HSE06 single point (18 atoms, 108 k-points): 31 s on 16 vCPUs (AMD EPYC).", "Our DFT code, r²SCAN single point with band energies (18 atoms, 128 k-points, bands at 4 k-points): 13 s on 4 vCPUs (Intel Xeon Platinum 8375C).", "Our DFT code, r²SCAN DFPT Γ-point phonons, permittivity and Born charges with their ground state (18 atoms, 128 k-points, further k-points of its own for the field's response): 5 s on one H100 GPU.", "pydefect, finite-size charge corrections, 14 runs: 2 to 4 s each on 4 vCPUs, summing to 32 s.", "Its runs, timed or not, include those on the perfect crystal, and the semilocal search for the defect's structures."]}}